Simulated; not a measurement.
{"material": "ZnO with Na on 8.33% of the cation sites and Ga on 8.33% of the cation sites, stress-free", "series": ["ZnO with 4 Na on cation sites and 4 X on cation sites, in a cell of 48 formula units, stress-free: the element X changes", "ZnO with n Na on cation sites and n Ga on cation sites, in a cell of 48 formula units, stress-free: the number n changes"], "method": "Plane-wave PAW DFT in our DFT code, with static nuclei, in a neutral periodic cell of 48 formula units, Zn40Na4Ga4O48. Structures were searched with the learned potential PET-MAD, which also proposed the steps, and relaxed on r²SCAN+rVV10's forces at the k-point (¼, ¼, ¼). Values in r²SCAN, PBEsol and LDA are each relaxed again in that functional, on its own lattice, and HSE06's are single points on the r²SCAN+rVV10 structures. Energies, gaps and charges are taken on four k-points that include Γ, after a search for lower electronic states, which also tries spin in the main method, and in the others if the gap is narrow. A gap is between the last filled and the first empty level there, a defect's included. The smooth cutoff is centred at 570 eV, or 510 eV in HSE06. The cell's size and c/a are free, and it keeps its hexagonal shape. The cations are in one fixed quasi-random arrangement. Coordinations are Hoppe's effective ones, with their weighted bond lengths. The dopants' and vacancies' sites aren't searched again in the reversed state, so it can differ in energy. Uniform reversal is a climbing elastic band on which the columns of atoms along c are held in step. The atoms are otherwise free. A barrier is its top over the starting state. That top wasn't tested for a second unstable direction, so a lower way may lie beside it. The polarisation is half the charge that a reversal moves along c, by Berry phases. Those phases, and the images' and the reversed state's energies, are at (¼, ¼, ¼). The steepest slope is the field along c at which the band's own path would run downhill throughout. Nothing is relaxed in a field, so it only estimates the intrinsic coercive field. Real films switch by nuclei and moving walls, at lower fields. The free path holds no atoms, and its barrier depends on the cell's size. It was searched with PET-MAD, on which its way between the saddles rests. The other methods have only the saddle that is highest in the main one.", "known_errors": ["The checks against measurements give mean differences, for r²SCAN+rVV10 unless another method is named. Our marks were set beforehand. A value's is in brackets, and changes between compositions or stresses have to be within 50% of their size, with 80% going the right way.", "The polarisation, against the remanent one of AlScN, AlBN, AlYN, AlGdN, GaScN and ZnMgO films: 7% off on 15 values (mark 10%); the changes are 37% off; 6 of 6 go the right way. This met our marks.", "The steepest slope of a uniform reversal's energy against its polarisation, in stress-free cells, against alloy films' coercive fields: 4.0 times as large on 9 values (mark 50%). This missed our marks. In clamped AlScN it's 6 times. Films switch by nuclei and moving walls.", "That slope's relative changes, against those of coercive fields: the changes are 39% off; 12 of 14 go the right way. This met our marks.", "Barriers have no measured values. Other dopants weren't checked, nor the effects of vacancies.", "VASP's r²SCAN+rVV10 differs by 1% on 6 barriers (of 228 meV per formula unit on average).", "In undoped crystals, on 24 barriers (of 409 meV per formula unit on average), the differences from the RPA are 3% for r²SCAN+rVV10, 4% for r²SCAN, 8% for PBEsol, 4% for LDA and 2% for HSE06.", "The free path is searched twice, the second time harder, and the lower sound one is kept. ", "Our DFT code warns that the Berry phases' mesh is coarse, but 2×2×4 k-points changed 7 polarisations by 0.2% at most.", "Another quasi-random arrangement of the dopants changed 12 uniform barriers by 4% on average, and 19 meV per formula unit at most."], "starting_state": {"r²SCAN+rVV10": {"a_A": 3.249, "c_A": 5.21, "c_over_a": 1.604, "mean_u": 0.3821, "least_and_most_buckling_of_a_column_A": [0.47, 0.68], "volume_per_cation_site_A3": 23.82, "by_element": {"Zn": {"coordination": 3.9, "bond_A": 1.963, "bader_charge_e": 1.28}, "Na": {"coordination": 4.0, "bond_A": 2.189, "bader_charge_e": 0.85}, "Ga": {"coordination": 4.0, "bond_A": 1.871, "bader_charge_e": 1.91}, "O": {"coordination": 3.8, "bond_A": 1.96, "bader_charge_e": -1.3}}}, "gap_eV": {"r²SCAN+rVV10": 1.01, "HSE06": 2.28}}, "uniform_reversal": {"by the layered hexagonal structure": {"motion": "Each buckled layer flattens, and buckles the other way.", "barrier_meV_per_formula_unit": {"r²SCAN+rVV10": 69.6, "r²SCAN": 80.8, "PBEsol": 83.6, "LDA": 80.2, "HSE06": 93.1}, "polarisation_uC_per_cm2": {"r²SCAN+rVV10": 83.6, "r²SCAN": 83.1, "PBEsol": 83.8, "LDA": 86.1}, "steepest_slope_as_a_field_there_and_back_MV_per_cm": {"r²SCAN+rVV10": [14.4, 13.6], "r²SCAN": [16.1, 15.5], "PBEsol": [16.4, 15.6], "LDA": [16.2, 15.1]}, "reversed_state's_energy_meV_per_formula_unit": {"r²SCAN+rVV10": 3.9, "r²SCAN": 3.9, "PBEsol": 4.0, "LDA": 4.1}, "r²SCAN+rVV10": {"anions'_mean_travel_against_the_cations_A": 1.236, "effective_charge_of_an_anion_over_that_travel_e": -2.01, "images": {"charge_switched_uC_per_cm2": [0.0, 5.9, 13.5, 23.9, 38.6, 58.8, 83.7, 106.5, 127.4, 143.1, 154.1, 161.8, 167.2], "energy_meV_per_formula_unit": [0.0, 5.9, 21.2, 42.6, 62.2, 69.9, 67.0, 68.2, 62.1, 44.9, 24.5, 9.5, 3.9], "largest_force_left_eV_per_A": 0.03}}, "top": {"r²SCAN+rVV10": {"a_A": 3.415, "c_A": 4.51, "c_over_a": 1.321, "mean_u": 0.4697, "least_and_most_buckling_of_a_column_A": [0.1, 0.15], "volume_per_cation_site_A3": 22.77, "by_element": {"Zn": {"coordination": 4.1, "bond_A": 2.005, "bader_charge_e": 1.3}, "Na": {"coordination": 4.5, "bond_A": 2.194, "bader_charge_e": 0.85}, "Ga": {"coordination": 4.5, "bond_A": 1.924, "bader_charge_e": 1.94}, "O": {"coordination": 4.1, "bond_A": 2.004, "bader_charge_e": -1.32}}}, "gap_eV": {"r²SCAN+rVV10": 1.27, "HSE06": 2.5}}}}, "lowest_free_path_found": {"search": "PET-MAD relaxed 10 paths, towards 1 reversed state. The one that was kept, by its r²SCAN+rVV10 top, began as the route by the layered hexagonal structure, taken by single columns. It has 13 high summits in PET-MAD, of which r²SCAN+rVV10 refined 1.", "barrier_meV_per_formula_unit": {"r²SCAN+rVV10": 53.0, "r²SCAN": 49.3, "PBEsol": 47.9, "LDA": 53.7, "HSE06": 44.9}, "r²SCAN+rVV10": {"barrier_eV_per_cell": 2.54, "barrier_over_the_lowest_uniform_one": 0.76, "columns_at_the_top": {"under a fifth of the way": 15, "on their way": 2, "over four fifths of the way": 7}}, "top": {"r²SCAN+rVV10": {"a_A": 3.279, "c_A": 5.193, "c_over_a": 1.583, "mean_u": 0.4572, "least_and_most_buckling_of_a_column_A": [-0.66, 0.67], "volume_per_cation_site_A3": 24.18, "by_element": {"Zn": {"coordination": 3.8, "bond_A": 1.962, "bader_charge_e": 1.29}, "Na": {"coordination": 3.9, "bond_A": 2.199, "bader_charge_e": 0.86}, "Ga": {"coordination": 4.0, "bond_A": 1.868, "bader_charge_e": 1.91}, "O": {"coordination": 3.7, "bond_A": 1.958, "bader_charge_e": -1.3}}}, "gap_eV": {"r²SCAN+rVV10": 1.05, "HSE06": 2.34}}}, "changes": {"from": "ZnO, stress-free", "the barrier to uniform reversal by the layered hexagonal structure, in meV per formula unit": {"r²SCAN+rVV10": -38.0, "r²SCAN": -38.0, "PBEsol": -38.1, "LDA": -44.2, "HSE06": -38.1, "methods_agree_on_the_sign": "yes"}, "the barrier on the lowest free path found, in meV per formula unit": {"r²SCAN+rVV10": -13.9, "r²SCAN": -12.6, "PBEsol": -11.9, "LDA": -13.5, "HSE06": -10.8, "methods_agree_on_the_sign": "yes"}, "the polarisation that reverses by the layered hexagonal structure, in μC/cm²": {"r²SCAN+rVV10": -1.8, "r²SCAN": -1.8, "PBEsol": -1.8, "LDA": -2.2, "methods_agree_on_the_sign": "yes"}}, "r²SCAN+rVV10_structure_at_the_top_by_the_layered_hexagonal_structure": {"cell_A": [[10.245, 0.0, 0.0], [0.0, 11.829, 0.0], [0.0, 0.0, 9.02]], "fractional_positions": {"Zn": "0.0034 0.9999 0.9806; 0.1679 0.2450 0.9780; 0.0000 0.1663 0.2291; 0.1658 0.4142 0.2207; 0.9969 0.9991 0.4755; 0.1632 0.2524 0.4780; 0.9976 0.1658 0.7274; 0.1624 0.4106 0.7334; 0.0033 0.5001 0.9764; 0.1671 0.7539 0.9676; 0.0029 0.6671 0.2268; 0.1692 0.9178 0.2354; 0.9987 0.5000 0.4810; 0.1631 0.7480 0.4917; 0.9983 0.6650 0.7325; 0.1652 0.9215 0.7225; 0.3311 0.0015 0.9788; 0.4945 0.2528 0.9705; 0.3340 0.1669 0.2377; 0.4983 0.4168 0.2230; 0.5020 0.2527 0.4852; 0.3326 0.1623 0.7177; 0.3318 0.4988 0.9643; 0.4990 0.7474 0.9670; 0.5013 0.9193 0.2205; 0.5060 0.7480 0.4901; 0.5025 0.9213 0.7358; 0.8356 0.2490 0.9773; 0.6616 0.1677 0.2180; 0.6659 0.0001 0.4746; 0.8296 0.2478 0.4783; 0.6664 0.1637 0.7378; 0.8372 0.4135 0.7364; 0.6647 0.4972 0.9641; 0.8392 0.7500 0.9785; 0.8308 0.9200 0.2219; 0.6669 0.5004 0.4927; 0.8350 0.7524 0.4774; 0.6765 0.6712 0.7382; 0.8339 0.9186 0.7345", "Na": "0.3372 0.9992 0.4750; 0.5019 0.4161 0.7300; 0.3343 0.6728 0.7359; 0.6667 0.0019 0.9769", "Ga": "0.3331 0.6640 0.2214; 0.3300 0.4998 0.4869; 0.8336 0.4174 0.2241; 0.6682 0.6631 0.2226", "O": "0.0000 0.0013 0.2144; 0.1649 0.2503 0.2109; 0.9977 0.1693 0.4608; 0.1696 0.4233 0.4521; 0.9978 0.0031 0.7102; 0.1620 0.2485 0.7135; 0.9988 0.1672 0.9642; 0.1673 0.4160 0.9686; 0.9928 0.4959 0.2136; 0.1757 0.7446 0.2112; 0.9988 0.6632 0.4548; 0.1528 0.9072 0.4597; 0.9985 0.4983 0.7136; 0.1513 0.7562 0.7185; 0.0027 0.6635 0.9730; 0.1654 0.9166 0.9664; 0.3318 0.0029 0.2077; 0.4968 0.2535 0.2119; 0.3315 0.1850 0.4652; 0.4941 0.4283 0.4540; 0.3341 0.9963 0.7233; 0.5013 0.2370 0.7121; 0.3321 0.1684 0.9586; 0.4969 0.4228 0.9780; 0.3295 0.5051 0.2247; 0.5009 0.7312 0.2115; 0.3340 0.6595 0.4458; 0.5145 0.9032 0.4458; 0.3160 0.4959 0.6949; 0.5201 0.7549 0.7176; 0.3317 0.6624 0.9876; 0.4872 0.9066 0.9766; 0.6686 0.0035 0.2189; 0.8347 0.2600 0.2144; 0.6657 0.1703 0.4539; 0.8313 0.4179 0.4445; 0.6693 0.0003 0.7038; 0.8328 0.2528 0.7111; 0.6665 0.1854 0.9679; 0.8353 0.4189 0.9821; 0.6758 0.5013 0.2104; 0.8267 0.7445 0.2150; 0.6698 0.6619 0.4403; 0.8335 0.9147 0.4577; 0.6861 0.5092 0.7183; 0.8373 0.7506 0.7108; 0.6700 0.6645 0.9869; 0.8480 0.9089 0.9648"}}, "run_times": ["one route's r²SCAN+rVV10 relaxations and elastic bands in our DFT code, with starts and steps from PET-MAD (96 atoms): 656 s on 8 vCPUs (AMD EPYC 9755).", "a search for paths with PET-MAD, and its r²SCAN+rVV10 saddles in our DFT code, 2 runs (96 atoms): 2,580 to 6,198 s each on 16 vCPUs (AMD EPYC 9755).", "r²SCAN+rVV10 single points in our DFT code, with a search for lower electronic states and Bader charges (96 atoms): 722 s on 8 vCPUs (AMD EPYC 9755).", "the phases, bands and saddle relaxed again in r²SCAN, in our DFT code, with steps from PET-MAD (96 atoms): 487 s on 8 vCPUs (AMD EPYC 9755).", "r²SCAN single points in our DFT code, with a search for lower electronic states (96 atoms): 197 s on 8 vCPUs (AMD EPYC 9755).", "the phases, bands and saddle relaxed again in PBEsol, in our DFT code, with steps from PET-MAD (96 atoms): 389 s on 8 vCPUs (AMD EPYC 9755).", "PBEsol single points in our DFT code, with a search for lower electronic states (96 atoms): 508 s on 8 vCPUs (AMD EPYC 9755).", "the phases, bands and saddle relaxed again in LDA, in our DFT code, with steps from PET-MAD (96 atoms): 385 s on 8 vCPUs (AMD EPYC 9755).", "LDA single points in our DFT code, with a search for lower electronic states (96 atoms): 441 s on 8 vCPUs (AMD EPYC 9755).", "HSE06 single points in our DFT code, with a search for lower electronic states (96 atoms): 59 s on one H100.", "r²SCAN+rVV10 single points in our DFT code, with a search for lower electronic states and Berry phases (96 atoms): 199 s on 8 vCPUs (AMD EPYC 9755).", "r²SCAN single points in our DFT code, with a search for lower electronic states and Berry phases (96 atoms): 185 s on 8 vCPUs (AMD EPYC 9755).", "PBEsol single points in our DFT code, with a search for lower electronic states and Berry phases (96 atoms): 162 s on 8 vCPUs (AMD EPYC 9755).", "LDA single points in our DFT code, with a search for lower electronic states and Berry phases (96 atoms): 171 s on 8 vCPUs (AMD EPYC 9755)."]}